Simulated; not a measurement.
{"formula": "BaMgAg", "space_group": "Pnma", "property": "relaxed structure and formation energy", "method": {"name": "r²SCAN", "program": "dft", "known_error": "On alloys and other crystals with few anions or none in our tests, it missed measured formation enthalpies by 0.05 eV per atom and volumes by 1.5% on average. Its competing phases and elements may have used any of our builds. Put on one zero, their energies agreed within 0.13 meV per atom in nine of ten, but about one magnetic run in fifty ended in another state."}, "notes": ["A learned potential took the relaxation's first steps, and DFT finished it. No distortion of lower symmetry was looked for, except any that an order of spins or orbitals brings, so the crystal may be unstable against one.", "The hull is built from a list of measured and predicted phases of these elements, in the same method. Most of those were relaxed by a learned potential and then loosely by DFT, which in a few left the potential's cell as it was.", "In our tests the cohesive energies of 22 transition metals missed by 0.4 eV per atom on average, and a compound carries its elements' errors in proportion.", "The states at the Fermi level are averaged over about 0.1 eV.", "The formation energy is relative to bcc Ba, hcp Mg and fcc Ag.", "Our list of phases has no other structure of this formula, so none was compared."], "structure": {"cell": {"a": 8.18, "b": 4.799, "c": 9.451}, "sites": [["Ba", "4c", 0.0383, 0.25, 0.1799], ["Mg", "4c", 0.1303, 0.25, 0.5549], ["Ag", "4c", 0.2817, 0.25, 0.885]], "relaxed_in": "r²SCAN", "before_relaxation": {"source": "a calculated one from the Open Quantum Materials Database", "space_group": "Pnma", "cell": {"a": 8.148, "b": 4.862, "c": 9.365}, "sites": [["Ba", "4c", 0.031, 0.25, 0.1817], ["Mg", "4c", 0.1364, 0.25, 0.5577], ["Ag", "4c", 0.2852, 0.25, 0.887]]}}, "values": {"formation_energy_eV_per_atom": -0.199, "energy_above_hull_meV_per_atom": 17, "cohesive_energy_eV_per_atom": 2.4, "band_gap_eV": 0.0, "states_at_fermi_level_per_eV_per_atom": 0.76, "unenhanced_sommerfeld_coefficient_mJ_per_K2_per_mol_of_atoms": 1.79, "density_g_per_cm3": 4.82, "volume_Å3_per_atom": 30.92, "magnetic_order": "none", "dimensions_of_bonding": 3, "is_polar": false, "nearest_neighbours_Å": {"Mg–Ag": 2.91, "Ba–Ag": 3.42}, "neighbours": {"Ba": "5 Ag (3 at 3.42 and 2 at 3.60 Å), 6 Mg at 3.62 to 4.01 Å and 4 Ba (2 at 4.21 and 2 at 4.30 Å)", "Mg": "4 Ag (1 at 2.91, 2 at 2.98 and 1 at 3.36 Å), 2 Mg at 3.37 Å and 6 Ba at 3.62 to 4.01 Å [distorted cuboctahedron]", "Ag": "4 Mg (1 at 2.91, 2 at 2.98 and 1 at 3.36 Å) and 5 Ba (3 at 3.42 and 2 at 3.60 Å)"}, "lowest_mixture_of_other_formulas": [{"formula": "BaMg2Ag", "space_group": "Cmcm", "share_of_atoms": 0.667, "formation_energy_eV_per_atom": -0.19, "structure_is_from": "Alexandria"}, {"formula": "BaAg", "space_group": "Pnma", "share_of_atoms": 0.333, "formation_energy_eV_per_atom": -0.267, "structure_is_from": "the Materials Project"}], "energy_above_that_mixture_meV_per_atom": 17}, "notes_on_the_results": {"notes": ["The relaxed crystal is itself among the listed phases, one from OQMD.", "No lower state came from starting with parallel spins."]}, "run_times": {"relaxation_and_ground_state": ["The learned potential PET-MAD, first guess at the structure, which DFT may not use (12 atoms): 17 s on 4 vCPUs (Intel Xeon).", "r²SCAN single point, 4 runs (12 atoms): from 15 s (90 k-points, light settings) to 33 s (45 k-points, spin-polarised) on 4 vCPUs (Intel Xeon), summing to 1.9 min.", "r²SCAN single point (12 atoms, 270 k-points): 14 s on 16 vCPUs (AMD EPYC).", "r²SCAN relaxation (12 atoms, 108 k-points, 6 steps): 16 s on 16 vCPUs (AMD EPYC).", "r²SCAN single point with band energies (12 atoms, 144 k-points, bands at 135 k-points): 17 s on 16 vCPUs (AMD EPYC).", "Together these used 21 vCPU-minutes."]}}